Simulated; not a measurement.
{"conductor": "NiAl (CsCl type)", "boundary": "Σ7 (321)[-111] symmetric tilt boundary", "disorientation_deg": 38.2, "guest": "Ti in place of Al", "series": ["The resistance that guests add to the Σ7 (321)[-111] symmetric tilt boundary of NiAl (CsCl type)", "The resistance that Ti adds to conductors' grain boundaries"], "method": "Landauer transmission at zero bias between two semi-infinite perfect crystals, from plane-wave PAW DFT in our DFT code, in r²SCAN, PBEsol and LAK (the meta-GGA of Lebeda, Aschebrock and Kümmel), all on one structure. The junction's potential comes from a slab of 132 atoms, with about 15 Å or more of each crystal, k-points that span 38 Å or more, a Gaussian smearing of 0.1 eV and no search for lower electronic states. Each crystal's potential comes from a bulk run of its own. The plane waves fade out smoothly around 480 eV in r²SCAN, 360 eV in PBEsol and 570 eV in LAK. The conductance per area, G, is averaged over the electrons' energies at 300 K, with the atoms at rest, and is summed over 446 inequivalent k-points in r²SCAN, which the program refined. With G₁ and G₂ the perfect crystals' ballistic conductances, the specific resistance is 1/G − (1/G₁ + 1/G₂)/2, a formula that takes the arriving electrons' directions to be randomised. 1 fΩ m² is 10⁻¹⁵ Ω m². Those sizes and methods are of the cell with 3.26 guests per nm². The clean boundary has the same cutoffs, in its own repeat.", "structure_found_by": "The clean boundary is flat, ordered and at 0 K. 787 trials on interatomic potentials, ranked by the learned potential PET-MAD, proposed its forms, at the crystal's own composition. r²SCAN relaxed the best in a periodic bicrystal, whose boundaries are about 13 Å apart, and this is the lowest that ended soundly, or the simplest that ties with it. It was then set between two perfect crystals at r²SCAN's lattice, which were held at the offset of that bicrystal's grains, and r²SCAN relaxed the 20 Å between them again, in a slab with about 7 Å or more of each. At 1.09 guests per nm², a learned potential proposed the guest's sites, r²SCAN relaxed 7 of them, and the lowest sound one was taken. Each denser cell starts from that site in a smaller repeat, with no new search, so it needn't be the lowest form at its coverage, and whether it would form wasn't calculated. Every cell was relaxed as a bicrystal with guests at one of its two boundaries, whose grains could part and slide, and then between perfect crystals as the clean one was. The guests are an ordered array, and not a random one. The dilute guest had no moment over 0.1 μB, so no cell has spin.", "tests": "On 15 ordered grain boundaries in 11 conductors, 25 Å of each crystal in the slab changed the resistance by at most 0.5%. Relaxing a region about 10 Å thicker around each of those boundaries changed its resistance by at most 2%. As a second code, SIESTA with TBtrans repeated 200 of our smaller ordered boundaries in PBEsol, on the same structures and by the same formula. Of those, 95 had a guest, and 183 were drawn at random. It gave no result on 2 more. Our DFT code's whole resistance differed from SIESTA's by a median 1.3%, and by at most 20%. In seven null tests, in which the guest was the host's own atom in a shaken supercell, the resistance came within 1.5% of the clean boundary's, and our margin for a real change is twice that. Without the refined run, what the guests add in the main method moved by a median 0.2% of the clean boundary's resistance, and by at most 3%, in 51 cells of 19 cases. A null test at copper's coherent twin was then 3.6% off, so without that run the margin is 7% at a boundary that reflects under a tenth.", "lab_check": "We found no usable measurement of what a known amount of an impurity adds to a boundary's resistance. On elemental metals' clean boundaries this method missed its lab check, as in earlier studies, since real polycrystals resisted up to several times as much.", "the_dilute_site": {"about": "In r²SCAN, PBEsol and RPBE, on r²SCAN's structures, scaled to each method's lattice, at a fixed length and at 0 K. A negative energy favours the boundary over the guest's lowest such site in the bulk. In 20 tests, twice the area moved such an energy by about 0.04 eV on average (3 to 6% of the mean size), and by 0.2 eV at most. The lab check above isn't of these energies.", "sort": "in place of Al", "distance_from_the_boundary's_plane_A": 1.68, "segregation_energy_eV": {"r²SCAN": -0.35, "PBEsol": -0.28, "RPBE": -0.28}}, "by_coverage": [{"guests_per_nm2": 1.09, "guests'_spacing_along_their_rows_and_between_those_A": [9.1, 10.1], "doubts": ["Some of these results are doubtful; see the notes after them."], "results": {"r²SCAN": {"specific_resistance_fOhm_m2": 0.892, "conductance_per_fOhm_m2": 0.5403, "perfect_crystal's_ballistic_conductance_per_fOhm_m2": 1.04, "percent_of_channels_reflected": 48.2, "program's_estimate_of_the_k_sum's_error_in_the_conductance_percent": 0.6}, "PBEsol": {"specific_resistance_fOhm_m2": 0.86, "conductance_per_fOhm_m2": 0.5511, "perfect_crystal's_ballistic_conductance_per_fOhm_m2": 1.05, "percent_of_channels_reflected": 47.4, "program's_estimate_of_the_k_sum's_error_in_the_conductance_percent": 0.6}, "LAK": {"specific_resistance_fOhm_m2": 0.945, "conductance_per_fOhm_m2": 0.5251, "perfect_crystal's_ballistic_conductance_per_fOhm_m2": 1.04, "percent_of_channels_reflected": 49.6, "program's_estimate_of_the_k_sum's_error_in_the_conductance_percent": 0.7}}, "clean_boundary's_specific_resistance_fOhm_m2": {"r²SCAN": 0.739, "PBEsol": 0.709, "LAK": 0.79}, "added_resistance_fOhm_m2": {"r²SCAN": 0.153, "PBEsol": 0.151, "LAK": 0.155}, "added_as_percent_of_the_clean": {"r²SCAN": 21, "PBEsol": 21, "LAK": 20}, "agreement": "All 3 methods with a value have it raise the resistance, by 20% to 21%.", "in_r²SCAN": {"guest's_neighbours_within_1.25_times_its_shortest_bonds_A": {"Ni": [2.44, 2.46, 2.53, 2.58, 2.6, 2.73, 2.79, 2.95], "Al": [2.73, 2.81, 2.92, 3.02, 3.04]}, "widening_over_the_clean_boundary_A": 0.01, "grains'_slide_from_the_start_A": 0.02, "largest_change_in_a_distance_under_3.5_A_from_the_start_A": 0.04, "guest's_Bader_charge_e": 1.41}, "notes_on_the_results": {"doubts": ["In r²SCAN and PBEsol and LAK this cell or the clean one lacks the second, refined self-consistent run, so their difference is less sure."]}}, {"guests_per_nm2": 3.26, "guests'_spacing_along_their_rows_and_between_those_A": [5.0, 6.2], "doubts": ["Some of these results are doubtful; see the notes after them."], "results": {"r²SCAN": {"specific_resistance_fOhm_m2": 1.08, "conductance_per_fOhm_m2": 0.4921, "perfect_crystal's_ballistic_conductance_per_fOhm_m2": 1.05, "percent_of_channels_reflected": 52.9, "program's_estimate_of_the_k_sum's_error_in_the_conductance_percent": 0.8}, "PBEsol": {"specific_resistance_fOhm_m2": 1.03, "conductance_per_fOhm_m2": 0.5035, "perfect_crystal's_ballistic_conductance_per_fOhm_m2": 1.05, "percent_of_channels_reflected": 52.1, "program's_estimate_of_the_k_sum's_error_in_the_conductance_percent": 0.7}, "LAK": {"specific_resistance_fOhm_m2": 1.13, "conductance_per_fOhm_m2": 0.4797, "perfect_crystal's_ballistic_conductance_per_fOhm_m2": 1.04, "percent_of_channels_reflected": 54.0, "program's_estimate_of_the_k_sum's_error_in_the_conductance_percent": 0.8}}, "clean_boundary's_specific_resistance_fOhm_m2": {"r²SCAN": 0.739, "PBEsol": 0.709, "LAK": 0.79}, "added_resistance_fOhm_m2": {"r²SCAN": 0.337, "PBEsol": 0.325, "LAK": 0.335}, "added_as_percent_of_the_clean": {"r²SCAN": 46, "PBEsol": 46, "LAK": 42}, "agreement": "All 3 methods with a value have it raise the resistance, by 42% to 46%.", "in_r²SCAN": {"guest's_neighbours_within_1.25_times_its_shortest_bonds_A": {"Ni": [2.45, 2.47, 2.54, 2.54, 2.65, 2.7, 2.75, 3.06], "Al": [2.73, 2.83, 2.88, 3.01, 3.07]}, "widening_over_the_clean_boundary_A": 0.03, "grains'_slide_from_the_start_A": 0.07, "largest_change_in_a_distance_under_3.5_A_from_the_start_A": 0.15, "guest's_Bader_charge_e": 1.41}, "notes_on_the_results": {"doubts": ["In r²SCAN and PBEsol and LAK this cell or the clean one lacks the second, refined self-consistent run, so their difference is less sure."]}}], "the_boundary": {"about": "In r²SCAN, for the clean boundary in the periodic bicrystal. A bond joins unlike atoms within 3.1 Å. An atom is disturbed if its neighbours lie, as a root mean square, over a tenth of the shortest bond from their places in either grain.", "lattice_constants_A": [2.864, 2.864, 2.864], "energy_J_m2": 1.101, "excess_volume_A3_per_A2": 0.23, "repeat's_area_A2": 30.7, "the_boundary's_plane_is": "no mirror or glide plane", "disturbed_atoms_per_nm2": 52.1, "net_bonds_missing_per_nm2": 16.3, "shortest_distances_A": {"bicrystal": {"Al–Al": 2.64, "Al–Ni": 2.34, "Ni–Ni": 2.56}, "bulk": {"Al–Al": 2.86, "Al–Ni": 2.48, "Ni–Ni": 2.86}}}, "structure_at_3.26_guests_per_nm2": {"guest's_place_among_the_atoms_between_counted_from_0": 20, "repeat_in_the_plane_A": [[4.9602, 0.0, 0.0], [1.6534, 6.1864, 0.0]], "lower_crystal": {"fills_the_heights_below_A": 3.178, "vectors_A": [[-4.9602, 0.0, 0.0], [-1.6534, -6.1864, 0.0], [1.6534, 2.2094, 0.7654]], "atoms_A": [["Ni", 4.88, 4.325, 6.622], ["Al", 5.707, 4.766, 8.918]]}, "atoms_between_A": [["Al", 2.392, 1.676, 3.557], ["Ni", 4.873, 1.678, 3.559], ["Al", 4.05, 3.887, 4.327], ["Ni", 1.567, 3.887, 4.348], ["Al", 5.698, 6.095, 5.091], ["Ni", 3.211, 6.096, 5.082], ["Al", 0.737, 2.114, 5.867], ["Ni", 3.214, 2.122, 5.837], ["Ni", 4.895, 4.319, 6.631], ["Al", 2.409, 4.33, 6.639], ["Al", 2.369, 0.351, 7.352], ["Ni", 4.841, 0.337, 7.396], ["Al", 4.045, 2.556, 8.136], ["Ni", 1.568, 2.586, 8.184], ["Ni", 3.337, 4.755, 8.933], ["Al", 5.744, 4.793, 8.973], ["Ni", 3.117, 0.807, 9.602], ["Al", 0.702, 0.699, 9.649], ["Ni", 4.875, 3.004, 10.4], ["Al", 2.394, 3.164, 10.508], ["Ti", 4.185, 5.175, 11.516], ["Al", 4.093, 1.222, 11.732], ["Ni", 1.611, 1.25, 11.743], ["Ni", 1.797, 5.271, 12.139], ["Al", 5.742, 3.2, 12.806], ["Ni", 3.298, 3.199, 12.834], ["Al", 2.551, 0.943, 13.883], ["Ni", 5.038, 1.011, 13.895], ["Al", 2.557, 4.886, 14.447], ["Ni", 5.024, 4.85, 14.446], ["Ni", 3.507, 2.696, 15.348], ["Al", 0.987, 2.677, 15.419], ["Ni", 1.724, 0.419, 16.073], ["Al", 4.212, 0.438, 16.086], ["Ni", 1.791, 4.45, 16.814], ["Al", 4.263, 4.448, 16.838], ["Al", 2.604, 2.228, 17.61], ["Ni", 5.069, 2.227, 17.637], ["Ni", 3.406, 0.018, 18.379], ["Al", 0.931, 0.016, 18.385], ["Ni", 3.421, 4.0, 19.147], ["Al", 5.904, 4.003, 19.136], ["Ni", 1.76, 1.795, 19.901], ["Al", 4.242, 1.784, 19.916], ["Al", 4.25, 5.764, 20.675], ["Ni", 1.772, 5.757, 20.686], ["Al", 2.601, 3.549, 21.439], ["Ni", 5.084, 3.55, 21.444], ["Al", 0.949, 1.342, 22.205], ["Ni", 3.432, 1.34, 22.211], ["Al", 5.906, 5.319, 22.974], ["Ni", 3.426, 5.317, 22.966]], "upper_crystal": {"fills_the_heights_above_A": 23.354, "vectors_A": [[4.9602, 0.0, 0.0], [1.6534, 6.1864, 0.0], [-1.6534, -2.2094, 0.7654]], "atoms_A": [["Ni", 1.772, 1.784, 19.91], ["Al", 0.946, 1.342, 22.206]]}}, "run_times": ["r²SCAN relaxation between two leads, in our DFT code (88 atoms): 15 s on one H200.", "r²SCAN relaxation of a bicrystal and its third vector, in our DFT code, 2 runs (204 atoms): 126 to 167 s each on 32 vCPUs (AMD EPYC, AMD EPYC 9755).", "r²SCAN relaxation between two leads, in our DFT code, 2 runs (88 to 264 atoms): 108 to 981 s each on 32 vCPUs (AMD EPYC 9755, Intel Xeon).", "r²SCAN transmission in our DFT code, 2 runs (132 to 396 atoms): 68 to 317 s each on one H100.", "PBEsol transmission in our DFT code, 2 runs (132 to 396 atoms): 61 to 211 s each on one H100.", "LAK transmission in our DFT code, 2 runs (132 to 396 atoms): 84 to 757 s each on one H100.", "r²SCAN transmission in our DFT code (132 atoms): 1,611 s on 32 vCPUs (AMD EPYC 9755).", "PBEsol transmission in our DFT code (132 atoms): 556 s on 32 vCPUs (AMD EPYC).", "LAK transmission in our DFT code (132 atoms): 3,815 s on 32 vCPUs (AMD EPYC 9755).", "r²SCAN relaxation of a bicrystal and its third vector, in our DFT code, 2 runs (68 atoms): 216 to 247 s each on 16 vCPUs (Intel Xeon)."]}